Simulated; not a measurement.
{"formula": "La8Cu7O19", "space_group": "C2/c", "property": "vacancy", "of": {"defect": "O vacancy", "site": ["O", "8f", 0.0487, 0.4736, 0.97], "charge": 0}, "method": {"name": "r²SCAN supercell, relaxed in a fixed cell", "program": "dft", "known_error": "In 25 pure metals the vacancy's energy was 0.3 eV from the measured one on average and up to 1.1 eV off, and O's in twelve oxides 0.8 eV and up to 1.9; no alloy or metallic compound was checked, and of magnetic compounds only two oxides, whose O vacancies were 0.3 and 0.9 eV too high."}, "notes": ["It is in an antiferromagnetic supercell of 272 atoms that repeats every 8.9 Å.", "In the compound the chemical potential of O is at most its element's, and wherever it is lower, the vacancy costs less by as much.", "Only the neutral defect was calculated, though in a crystal with a gap a charged one may cost less.", "An element's sites are numbered in the order in which the structure lists them.", "The remaining notes are on the crystal's structure and ground state.", "r²SCAN can choose the wrong magnetic order, or give one to a crystal that really has none."], "caution": "The crystal's structure or ground state is in some doubt; see the notes after the results.", "values": {"formation_energy_with_its_atom_put_in_its_element_eV": 2.15, "the_same_with_no_atom_moved_eV": 3.29, "element_as": "O₂ molecules", "change_of_net_moment_muB": 2.0}, "structure": {"cell": {"a": 13.846, "b": 3.76, "c": 34.525, "beta": 99.69}, "sites": [["La", "8f", 0.0531, 0.0063, 0.4233], ["La", "8f", 0.0635, 0.0302, 0.6824], ["La", "8f", 0.1822, 0.0235, 0.7884], ["La", "8f", 0.1989, 0.4542, 0.1066], ["Cu", "4e", 0, 0.4738, 0.25], ["Cu", "8f", 0.0873, 0.3712, 0.5228], ["Cu", "8f", 0.1202, 0.478, 0.3581], ["Cu", "8f", 0.2347, 0.495, 0.9692], ["O", "4e", 0, 0.9735, 0.25], ["O", "8f", 0.0455, 0.445, 0.1282], ["O", "8f", 0.0487, 0.4736, 0.97], ["O", "8f", 0.062, 0.4758, 0.3036], ["O", "8f", 0.1124, 0.0644, 0.5682], ["O", "8f", 0.1205, 0.0228, 0.8579], ["O", "8f", 0.1623, 0.4628, 0.2306], ["O", "8f", 0.1787, 0.4918, 0.4137], ["O", "8f", 0.2213, 0.0396, 0.6646], ["O", "8f", 0.2364, 0.4944, 0.5276]], "relaxed_in": "r²SCAN", "starting_structure": "a calculated one from the Materials Project"}, "ground_state": {"method": "r²SCAN", "program": "dft", "energy_above_hull_meV_per_atom": 31, "magnetic_order": "antiferromagnetic"}, "notes_on_the_results": {"notes": ["Of the sites that DFT relaxed, the cheapest is O3.", "Relaxing moves the nearest atoms: 2 Cu by 0.04 to 0.15 Å inwards. The distances that shorten by 0.4 Å or more, to under 3.6 Å, are 2 La–O from 3.12 to 2.55 Å, 1 Cu–O from 3.51 to 3.09 Å, 1 Cu–O from 4.01 to 3.32 Å and 2 O–O from 3.51 to 3.06 Å. One further O atom moves by 0.6 Å.", "The crystal's gap in r²SCAN is 0.54 eV, and the vacancy leaves 1.0 empty states in it, about 0.2 eV above the valence band. Its filled levels lie in the valence band or near it, so any electrons that it frees lie that low, which doesn't rule out a deep donor.", "A learned potential (PET-OMat) gave DFT its first guesses, and found no other low minimum by pushing the atoms around this vacancy. From the undistorted crystal, DFT reached the same energy. Also relaxed: another O3 from its first guess, 0.02 eV higher (its largest move is O's 0.72 Å and its shortest new contact is Cu–O at 2.03 Å); another O3 from the undistorted crystal, 0.04 eV higher (its largest move is O's 0.63 Å and its shortest new contact is La–O at 2.52 Å); O10 from its first guess, 0.21 eV higher (its largest move is O's 0.59 Å and its shortest new contact is Cu–O at 2.05 Å); another O10 from a pushed guess, 0.24 eV higher; another O10 from its first guess, 0.28 eV higher; O10 from the undistorted crystal, 0.28 eV higher; O8 from its first guess, 0.32 eV higher; another O8 from its first guess, 0.51 eV higher; O1 from a pushed guess, 0.55 eV higher; O5 from its first guess, 0.60 eV higher; O8 from a pushed guess, 0.63 eV higher; O1 from its first guess, 0.64 eV higher; and 4 more. Further sites were relaxed only with that potential, which puts another O6, O7, O9 and 4 more higher, though it can misrank them, but can't rule out O6, another O5, O4 and another O4.", "The remaining notes are on the crystal's structure and ground state.", "Without a U, the gap in r²SCAN of a compound with moments on an open d shell can be several times too narrow."]}, "run_times": {"this_property": ["Choice of a supercell: 2 s on 16 vCPUs (AMD EPYC).", "The learned potential PET-OMat, relaxations of a supercell with a vacancy (271 atoms, 19 defect positions): 8.8 min on 16 vCPUs (AMD EPYC).", "r²SCAN relaxation in a fixed cell, 19 runs (6 k-points, spin-polarised): from 16 min (271 atoms, 6 steps) to 43 min (271 atoms, 15 steps) on 32 vCPUs (AMD EPYC), summing to 7.4 h.", "r²SCAN single point, 15 runs (spin-polarised): from 2.8 min (136 atoms, 12 k-points) to 21 min (271 atoms, 6 k-points) on 16 vCPUs (AMD EPYC), summing to 4.1 h.", "r²SCAN single point, 12 runs (271 atoms, spin-polarised): from 9.1 min (6 k-points) to 26 min (18 k-points) on 32 vCPUs, summing to 2.8 h.", "Together these used 395 vCPU-hours.", "Its runs, timed or not, include those on the perfect crystal, but not any shared ones behind its element's energy."]}}